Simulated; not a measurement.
{"formula": "Ti4CuSnN2", "space_group": "P-6m2", "property": "Bader charges", "method": {"name": "r²SCAN, with Bader's analysis of the density", "program": "our DFT code", "known_error": "In our tests on over 100 crystals, our DFT code's and VASP's mean charges of an element differed by 0.01 e in the median, and by about 0.3 e at most, in perchlorates, where our DFT code's match a calculation with all the electrons."}, "notes": ["Sites are numbered by element in the order of the structure's list, and are given only where an element's atoms differ by 0.05 e or more.", "A Bader charge is not an oxidation state: in a salt it's usually smaller, and in an alloy it also counts how the atoms share the space.", "Our own script averages the atoms' charges, and gives any maximum of the density on a bond between two like atoms of a non-metal or metalloid to those atoms.", "Electrons between the atoms, as in an electride, count as an atom's unless the density has a maximum there.", "The values leave out spin–orbit coupling."], "values": {"mean_charges_e": {"Ti": 1.46, "Cu": -1.11, "Sn": -0.92, "N": -1.9}, "charges_of_unlike_sites_e": {"Ti1": 1.4, "Ti2": 1.51}, "mean_basin_volumes_Å3": {"Ti": 9.9, "Cu": 19.6, "Sn": 24.0, "N": 11.6}}, "structure": {"cell": {"a": 3.041, "c": 13.272}, "sites": [["Ti", "2g", 0, 0, 0.3253], ["Ti", "2h", "1/3", "2/3", 0.1528], ["Cu", "1a", 0, 0, 0], ["Sn", "1d", "1/3", "2/3", 0.5], ["N", "2i", "2/3", "1/3", 0.2376]], "relaxed_in": "r²SCAN", "starting_structure": "a calculated one from the Open Quantum Materials Database"}, "ground_state": {"method": "r²SCAN", "program": "our DFT code", "energy_above_hull_meV_per_atom": 96, "magnetic_order": "none"}, "run_times": {"this_property": ["Our DFT code, r²SCAN single point with Bader charges (8 atoms, 1,024 k-points): 54 s on 4 vCPUs (Intel Xeon)."]}}